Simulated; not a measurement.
{"formula": "CH6N2OS", "space_group": "P2_1/c", "property": "spin–orbit splittings at the band edges", "method": {"name": "r²SCAN with spin–orbit coupling", "program": "dft", "known_error": "In our tests on 11 semiconductors with no atom heavier than tellurium, r²SCAN's split-off energies were typically 5% under the measured ones (in Carrier and Wei, arXiv:cond-mat/0403409), while its gaps are usually too narrow, and its spin splittings have had only one test against measurement (Sakano et al., arXiv:1205.3005)."}, "notes": ["The bands, and so the gap, were made self-consistent with spin–orbit coupling, with no atom moved.", "The crystal has an inversion, which with time reversal keeps every level twofold, so no band's spins are split.", "Coordinates of k are in the reciprocal axes of the conventional cell.", "The remaining notes are on the crystal's structure and ground state.", "In a crystal of molecules, the gap in r²SCAN+rVV10 was typically 35 to 45% narrower than by G₀W₀ in our tests."], "values": {"r²SCAN_gap_without_the_coupling_eV": 4.07, "r²SCAN_gap_with_the_coupling_eV": 4.06, "valence_top_at": "near k = (0.42, 0.04, −0.54)", "conduction_bottom_at": "Γ", "valence_spin_splitting_meV": 0, "valence_spin_splitting_coefficient_α_eV_Å": 0, "conduction_spin_splitting_meV": 0, "conduction_spin_splitting_coefficient_α_eV_Å": 0}, "structure": {"cell": {"a": 5.945, "b": 8.855, "c": 7.856, "beta": 99.08}, "sites": [["C", "4e", 0.0514, 0.0952, 0.2146], ["H", "4e", 0.0552, 0.7177, 0.5024], ["H", "4e", 0.181, 0.5356, 0.1333], ["H", "4e", 0.233, 0.1645, 0.0298], ["H", "4e", 0.2912, 0.6305, 0.3256], ["H", "4e", 0.4382, 0.6141, 0.6369], ["H", "4e", 0.478, 0.2251, 0.4084], ["O", "4e", 0.4792, 0.6753, 0.5424], ["N", "4e", 0.0795, 0.1682, 0.0717], ["N", "4e", 0.1554, 0.5923, 0.2409], ["S", "4e", 0.2779, 0.0093, 0.3409]], "relaxed_in": "r²SCAN+rVV10", "starting_structure": "a calculated one from the Materials Project"}, "ground_state": {"method": "r²SCAN+rVV10", "program": "dft", "energy_above_hull_meV_per_atom": 33, "magnetic_order": "none"}, "notes_on_the_results": {"notes": ["Without the coupling, neither edge is a threefold level that lies clear of the other bands, so no split-off energy is given."]}, "run_times": {"this_property": ["r²SCAN single point (44 atoms, 24 k-points): 12 s on 4 vCPUs (AMD EPYC).", "r²SCAN single point (44 atoms, 112 k-points): 9 s on 16 vCPUs (AMD EPYC).", "r²SCAN single point with band energies, 3 runs (44 atoms, 24 k-points): from 7 s (bands at 26 k-points) to 12 s (bands at 81 k-points) on 16 vCPUs (AMD EPYC), summing to 26 s.", "r²SCAN+SOC single point with band energies (44 atoms, 24 k-points, with a search for the band edges over many further k-points): 15 s on 16 vCPUs (AMD EPYC).", "Together these used 14 vCPU-minutes."]}}